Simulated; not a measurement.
{"formula": "Au3Sb2F18", "space_group": "P2_1/c", "property": "band gap", "method": {"name": "HSE06, without phonons or spin–orbit coupling, but for the values that name the coupling", "program": "dft", "known_error": "We have no test on such magnets, and in our tests on 44 magnetic insulators of 3d metals HSE06 missed the measured gap by 0.7 eV on average."}, "notes": ["That is with the moments along c, and is only an estimate, since a magnet's band edges may be other states in the two methods.", "Coordinates of k are in the reciprocal axes of the conventional cell.", "The remaining notes are on the crystal's structure and ground state.", "r²SCAN+rVV10 can choose the wrong magnetic order, or give one to a crystal that really has none."], "caution": "The crystal's structure or ground state is in some doubt; see the notes after the results.", "structure": {"cell": {"a": 8.92, "b": 8.259, "c": 9.892, "beta": 118.49}, "sites": [["Au", "2a", 0, 0, 0], ["Au", "4e", 0.1706, 0.1696, 0.3672], ["Sb", "4e", 0.3638, 0.6247, 0.2259], ["F", "4e", 0.0948, 0.2107, 0.6836], ["F", "4e", 0.1393, 0.5241, 0.7435], ["F", "4e", 0.1674, 0.6296, 0.2518], ["F", "4e", 0.1972, 0.1324, 0.9859], ["F", "4e", 0.225, 0.03, 0.5497], ["F", "4e", 0.2588, 0.7151, 0.5737], ["F", "4e", 0.4356, 0.0609, 0.8481], ["F", "4e", 0.4588, 0.1026, 0.3233], ["F", "4e", 0.4819, 0.728, 0.8856]], "relaxed_in": "r²SCAN+rVV10", "starting_structure": "a measured one from the Crystallography Open Database"}, "values": {"band_gap_eV": 2.69, "gap_type": "direct", "valence_top_at": "zone-boundary point k = (0, 0.5, 0.5)", "conduction_bottom_at": "zone-boundary point k = (0, 0.5, 0.5)", "least_direct_gap_eV": 2.69, "band_gap_with_spin_orbit_eV": 2.52, "sizes_of_the_largest_moments_within_atomic_spheres_μB": {"Au": 0.62}}, "ground_state": {"method": "r²SCAN+rVV10", "program": "dft", "energy_above_hull_meV_per_atom": 0, "band_gap_eV": 1.19, "band_gap_with_spin_orbit_eV": 1.02, "magnetic_order": "antiferromagnetic"}, "notes_on_the_results": {"notes": ["The valence bands are as high at the zone-boundary point k = (0.5, 0.5, −0.5), to within 0.01 eV.", "The gap with spin–orbit coupling is HSE06's, less the 0.17 eV that the coupling takes from the gap in r²SCAN+rVV10 on this structure.", "The remaining notes are on the crystal's structure and ground state.", "The ground state's band edges weren't searched for again with spin–orbit coupling, so its gap with that may be too wide."]}, "run_times": {"this_property": ["HSE06 single point with band energies (46 atoms, 20 k-points, bands at 6 k-points, spin-polarised): 1.9 min on 32 vCPUs (AMD EPYC)."]}}